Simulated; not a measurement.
{"formula": "Ta4FeP", "space_group": "P4/mcc", "property": "surface energy and work function", "of": {"face": "(1 0 0)", "termination": "half a plane of P, with Ta at 1.02 Å beneath it as cut"}, "method": {"name": "r²SCAN on a slab", "program": "dft"}, "notes": ["The cut leaves half of one plane on each side, and a face that ends in a whole plane can have very different values.", "The cut breaks 32.8 Ta–Ta (2.83 to 3.30 Å), 26.3 Ta–P (2.64 Å) and 6.6 P–P (2.47 Å) bonds per nm², for the two new faces together.", "The slab is bare and stoichiometric. A learned potential (PET-OMat) chose its cut and starting positions, from which r²SCAN relaxed it.", "The values leave out spin–orbit coupling.", "The remaining notes are on the crystal's structure and ground state.", "A real form can lie above another if it is made at high pressure or temperature. DFT can also misrank two forms, as r²SCAN puts rutile above anatase, and hcp Co above bcc.", "r²SCAN puts the magnetic metals Cr, Fe and Co too low in energy beside many of their compounds, so one that has been made can seem unstable, most of all where that element is among its competing phases.", "r²SCAN can give a metal moments that are too large, or that the real one lacks, and can choose the wrong order."], "caution": "Some of these results are doubtful; see the notes after them.", "values": {"surface_energy_J_per_m2": null, "work_function_eV": null}, "structure": {"cell": {"a": 6.153, "c": 4.949}, "sites": [["Ta", "8m", 0.159, 0.3335, 0], ["Fe", "2a", 0, 0, 0.25], ["P", "2c", 0.5, 0.5, 0.25]], "relaxed_in": "r²SCAN", "starting_structure": "a calculated one from the Materials Project", "slab": {"atoms": 48, "thickness_A": 12.3, "surface_cell": {"a": 4.95, "b": 12.31, "gamma": 90.0}}}, "ground_state": {"method": "r²SCAN", "program": "dft", "energy_above_hull_meV_per_atom": 148, "magnetic_order": "antiferromagnetic", "kind_of_order_is_decided_in_this_method": false}, "notes_on_the_results": {"notes": ["The slab, or the cell that it's set against, may not have kept the crystal's state of spins and orbitals. So its figures are unreliable, and none is given as a value.", "The remaining notes are on the crystal's structure and ground state.", "The crystal lies 148 meV per atom above another structure of this formula, one from our own calculations in space group P4/nbm.", "The magnetic order is undecided, since the lowest states are too close to rank with confidence."], "on_the_method": {"known_error": "None applies, since it gives no value."}}, "run_times": {"this_property": ["The learned potential PET-OMat, first guess at the structure, which DFT may not use (24 atoms): 8 s on 4 vCPUs (AMD EPYC).", "The learned potential PET-OMat, screening and relaxations of candidate slabs, 4 runs: from 10 s (at most 115 atoms) to 1.9 min (at most 96 atoms, 8 faces) on 16 vCPUs, summing to 4.0 min.", "r²SCAN relaxation in a fixed cell, 7 runs (spin-polarised, cell with vacuum): from 2.8 min (48 atoms, 24 k-points, 7 steps) to 14 min (72 atoms, 25 k-points, 7 steps) on 16 vCPUs (AMD EPYC), summing to 39 min.", "r²SCAN single point, 9 runs: from 44 s (24 atoms, 686 k-points, spin-polarised) to 11 min (72 atoms, 49 k-points, spin-polarised, cell with vacuum) on 16 vCPUs (AMD EPYC), summing to 32 min.", "Together these used 20 vCPU-hours.", "These runs were for 6 cuts of its faces together."]}}